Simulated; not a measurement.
{"formula": "Eu(BH4)2", "space_group": "Pbcn", "property": "effective masses", "method": {"name": "r²SCAN without spin–orbit coupling or phonons, as the bare bands' conductivity masses, averaged over each edge's carriers at 300 K", "program": "The DFT code and BoltzTraP2 26.3.1", "known_error": "We have no test on magnets or on bands as narrow as its holes', whose masses depend strongly on the functional, and whose real carriers often hop as small polarons."}, "notes": ["A carrier's mass is the harmonic mean over directions.", "The distance to the next band is the least at one k-point, among the states within 0.1 eV of the edge.", "A density-of-states mass is that of one band with both spins which would hold as many carriers.", "Spin–orbit coupling on its heavy atoms can change the masses markedly.", "The moments are held in their order, which a real crystal may have lost at 300 K. Another order, even of nearly the same energy, can halve or double a heavy mass.", "Values are capped at 50 mₑ. A heavier mass is only rough, and the interpolation's noise can make it far too light.", "r²SCAN puts europium's filled 4f states too high, so the holes here may be theirs where a real crystal's aren't.", "Coordinates of k are in the reciprocal axes of the conventional cell.", "The remaining notes are on the crystal's structure and ground state.", "r²SCAN can make the volume of a compound of divalent Eu 5% too small.", "r²SCAN puts europium's filled 4f states too high, so the real gap may be much wider than r²SCAN's.", "r²SCAN can choose the wrong magnetic order, or give one to a crystal that really has none."], "caution": "Some of these results are doubtful; see the notes after them.", "structure": {"cell": {"a": 6.654, "b": 8.569, "c": 7.368}, "sites": [["Eu", "4c", 0, 0.1362, 0.25], ["B", "8d", 0.2546, 0.4009, 0.0938], ["H", "8d", 0.1662, 0.319, 0.985], ["H", "8d", 0.2843, -0.0372, 0.5622], ["H", "8d", 0.2094, 0.3734, 0.2509], ["H", "8d", 0.0637, 0.1228, 0.5838]], "relaxed_in": "r²SCAN", "starting_structure": "a calculated one from the Materials Project"}, "values": {"electron_mass_mₑ": 1.0, "electron_masses_by_direction_mₑ": {"along c": 0.63, "along b": 1.1, "along a": 2.2}, "electron_density_of_states_mass_mₑ": 1.2, "effective_density_of_conduction_states_at_300_K_per_cm3": 3.5e+19, "conduction_bottom_at": "zone-boundary point k = (0, 0, 0.5)", "distance_to_the_next_conduction_band_of_its_spin_eV": 0.0, "distance_to_the_conduction_bottom_of_the_other_spin_eV": 0.57, "hole_mass_mₑ": 35, "hole_masses_by_direction_mₑ": {"along c": 22, "along b": 48, "along a": "over 50"}, "hole_density_of_states_mass_mₑ": 11, "effective_density_of_valence_states_at_300_K_per_cm3": 9.1e+20, "valence_top_at": "Γ", "distance_to_the_next_valence_band_of_its_spin_eV": 0.0, "distance_to_the_valence_top_of_the_other_spin_eV": "over 3"}, "ground_state": {"method": "r²SCAN", "program": "dft", "energy_above_hull_meV_per_atom": 6, "magnetic_order": "ferromagnetic"}, "notes_on_the_results": {"notes": ["Two bands of one spin meet at the conduction bottom.", "Holes, whose edge lies at Γ: 21.8 mₑ along c, 48.5 along b and 55 along a, with a harmonic mean of 35.3. Their density-of-states mass, that of one band with both spins which would hold as many carriers as all their valleys do, is 10.9 mₑ. At the edge's own wavevector, the next band of its spin lies 0.04 eV lower. Among the states within 0.1 eV of the edge, that vertical distance falls to zero. The other spin's edge lies about 4.27 eV lower.", "The gap of these bands, 1.51 eV, is well under HSE06's, 3.62, so their edges may be other states than the real ones, or have other shapes.", "The remaining notes are on the crystal's structure and ground state.", "The crystal lies 6 meV per atom above another structure of this formula, one built by analogy with a form of CaB₂H₈, in space group C2/c."]}, "run_times": {"this_property": ["r²SCAN single point with band energies, 6 runs (44 atoms, 96 k-points, spin-polarised): from 25 s (bands at 36 k-points) to 69 s (bands at 320 k-points) on 16 vCPUs (AMD EPYC), summing to 5.2 min.", "BoltzTraP2, band interpolation and Boltzmann transport (44 atoms, 32 bands, 515 irreducible k-points): 27 s on 4 vCPUs (AMD EPYC).", "Together these used 86 vCPU-minutes."]}}